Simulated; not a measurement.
{"formula": "La4S7", "space_group": "I-42m", "property": "electric field gradients and quadrupole couplings", "method": {"name": "r²SCAN", "program": "dft", "known_error": "In our tests on 74 crystals, 83 quadrupole couplings of various elements lay typically 10% from the measured ones, and within 25% four times in five, though small ones can be far off."}, "notes": ["The gradients are for atoms at rest. Vzz is the tensor's principal value of largest size. A coupling is the size of eQVzz/h, for the isotope's tabulated quadrupole moment Q (Stone, IAEA, INDC(NDS)-0833, 2021). A site's number counts its element's sites in the structure's order."], "caution": "Some of these results are doubtful; see the notes after them.", "values": {"sites": {"La": {"Vzz_1e21_V_per_m2": 8.97, "asymmetry": 0.43, "Vzz_axis": "at 62° to its shortest bond (to S)", "isotope": "139La", "quadrupole_coupling_size_MHz": 44.7, "highest_NQR_line_MHz": 9.39}, "S1": {"Vzz_1e21_V_per_m2": -11.9, "asymmetry": 0.0, "isotope": "33S", "quadrupole_coupling_size_MHz": 20.0, "highest_NQR_line_MHz": 9.99}, "S2": {"Vzz_1e21_V_per_m2": 14.7, "asymmetry": 0.15, "isotope": "33S", "quadrupole_coupling_size_MHz": 24.6, "highest_NQR_line_MHz": 12.4}, "S3": {"Vzz_1e21_V_per_m2": -2.52, "asymmetry": 0.38, "isotope": "33S", "quadrupole_coupling_size_MHz": 4.22, "highest_NQR_line_MHz": 2.16}}}, "structure": {"cell": {"a": 5.756, "c": 16.276}, "sites": [["La", "8i", 0.2451, 0.2451, 0.1362], ["S", "2a", 0, 0, 0], ["S", "4c", 0, 0.5, 0], ["S", "8i", 0.2419, 0.2419, 0.319]], "relaxed_in": "r²SCAN", "starting_structure": "a calculated one from the Alexandria database"}, "ground_state": {"method": "r²SCAN", "program": "dft", "energy_above_hull_meV_per_atom": 75, "magnetic_order": "none"}, "notes_on_the_results": {"notes": ["At S1, S2 and S3, a coarser mesh of k-points may change the gradient by up to a quarter, or by 0.04 × 10²¹ V/m² where it is small."]}, "run_times": {"this_property": ["r²SCAN single point with electric field gradients (11 atoms, 800 k-points): 15 s on 16 vCPUs (AMD EPYC).", "r²SCAN single point with electric field gradients (11 atoms, 392 k-points): 22 s on 4 vCPUs (AMD EPYC).", "Together these used 5.5 vCPU-minutes."]}}